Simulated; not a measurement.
{"formula": "In3GaN4", "space_group": "Cm", "property": "orbital make-up of the electronic states", "method": {"name": "r²SCAN, with Löwdin's projections of the states", "program": "our DFT code", "known_error": "In our tests on 61 crystals, our DFT code and VASP agreed within 0.05 eV on a centre and 1 point on a share nine times in ten, but another choice of orbitals often changes a share by 10 to 60% of itself, and typically moves a centre by 0.1 eV, or by 0.3 for an early metal's d and 0.7 for a metal's p."}, "notes": ["Our DFT code projects the states on free atoms' orbitals, made orthogonal by Löwdin's method, and our own script averages over energy, so counts and shares are approximate.", "A shell's centre is the mean energy of the middle 80% of its filled states, over all its element's atoms, and its marks are the means around their 10% and 90% points. Its count includes its share of the bonds, so a formally empty shell has one too.", "What a shell has below the lowest energy that is counted, as in the 2s bands of N, O and F, is left out, so its count can be short.", "Energies are from the valence-band top, and states are counted down to −12 eV, or −17 for In 5s and Ga 4s. A shell may have gaps between its marks, so its centre is a mean and needn't be a level. Weight in a distant band can pull a mark far out, and the centre too.", "The shares of the highest filled and the lowest empty state are means over any states that are degenerate with them. Those within 0.3 eV can differ, since a flatter band nearby can outweigh that state.", "The rest of the states lies in shells that aren't named, such as most elements' outer s, or in no orbital, as between the atoms.", "These states are calculated without spin–orbit coupling, which would split In 5p."], "caution": "Some of these results are doubtful; see the notes after them.", "values": {"filled_shells": {"In 5s": {"electrons_per_atom": 0.8, "centre_eV": -5.75, "lower_mark_eV": -14.4, "upper_mark_eV": -2.7}, "In 5p": {"electrons_per_atom": 1.0, "centre_eV": -3.13, "lower_mark_eV": -9.0, "upper_mark_eV": -1.1}, "Ga 4s": {"electrons_per_atom": 0.8, "centre_eV": -6.99, "lower_mark_eV": -15.2, "upper_mark_eV": -3.5}, "Ga 4p": {"electrons_per_atom": 1.0, "centre_eV": -3.28, "lower_mark_eV": -7.9, "upper_mark_eV": -1.6}, "N 2p": {"electrons_per_atom": 4.2, "centre_eV": -2.45, "lower_mark_eV": -5.2, "upper_mark_eV": -0.8}}, "shares_within_0.3_eV_of_the_valence_band_top_percent": {"N 2p": 91, "In 5p": 3, "the rest": 5}, "shares_within_0.3_eV_of_the_conduction_band_bottom_percent": {"In 5s": 36, "N 2p": 18, "Ga 4s": 10, "In 5p": 3, "the rest": 33}, "shares_of_the_highest_filled_state_percent": {"N 2p": 94, "In 5p": 1, "the rest": 5}, "shares_of_the_lowest_empty_state_percent": {"In 5s": 45, "Ga 4s": 13, "N 2p": 2, "In 5p": 1, "the rest": 39}}, "structure": {"cell": {"a": 12.681, "b": 3.449, "c": 5.992, "beta": 117.93}, "sites": [["In", "2a", 0, 0, 0], ["In", "2a", 0.2441, 0, 0.9068], ["In", "2a", 0.4888, 0, 0.4893], ["Ga", "2a", 0.7457, 0, 0.4176], ["N", "2a", 0.1947, 0, 0.2137], ["N", "2a", 0.4337, 0, 0.0975], ["N", "2a", 0.6827, 0, 0.6624], ["N", "2a", 0.9213, 0, 0.5933]], "relaxed_in": "r²SCAN", "starting_structure": "an ordered model of a disordered alloy, made by putting other elements into a structure from the Materials Project or the Crystallography Open Database and relaxing it with the learned potential PET-OMat"}, "ground_state": {"method": "r²SCAN", "program": "our DFT code", "energy_above_hull_meV_per_atom": 47, "magnetic_order": "none"}, "notes_on_the_results": {"notes": ["At the conduction-band bottom the band is so light that few k-points lie near it, so the shares within 0.3 eV of it may be off by 10 points.", "The remaining notes are on the crystal's structure and ground state.", "Another structure of this formula, one from the Materials Project in space group P6_3mc, lies 26 meV per atom below the crystal.", "In r²SCAN, a gap as narrow as this crystal's is often half the real one, or less."]}, "run_times": {"this_property": ["Our DFT code, r²SCAN single point with density of states (8 atoms, 486 k-points, 3,179-point k-mesh for the density of states): 40 s on 16 vCPUs (AMD EPYC)."]}}